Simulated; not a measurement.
{"material": "amorphous Ca₀.₅Si₀.₅O₁.₂₉N₀.₁₄ on 4H-SiC", "family": "amorphous insulators on GaN and silicon carbide", "design": {"channel": "4H-SiC", "host": "Si", "guest": "Ca", "share": 0.5, "nitrogen": 0.1}, "what": "one periodic stack of amorphous Ca₀.₅Si₀.₅O₁.₂₉N₀.₁₄ and 4H-SiC(0001), with two interfaces", "formula": "Ca23C120H24N8O69Si143", "method": "Quenched from the melt with the learned potential PET-MAD, and partly relaxed in r²SCAN with the channel's inner planes held. The barriers use this stack's line-up, HSE06 edges for the channel, and dielectric-dependent PBE0 edges for the vibrating glass. The channel is two mirrored halves, whose backs are capped with hydrogen and face each other across a gap.", "check_against_measurements": {"summary": "Barriers for holes were compared with 18 photoemission values from three groups, mostly of simple oxides on GaN. A change of insulator within one group's values was 0.63 eV off, against 1.03 eV for predicting no change, but among the metal oxides alone it was hardly better than predicting no change. Barriers for electrons failed the same check (1.6 eV off, no better than no change), and oxynitrides, the interface's own dipole and the other properties are unchecked.", "properties": {"barrier for holes": {"bar": "missed, with an error in a change of 0.63 eV, where 0.5 was allowed and predicting no change gives 1.03", "least_change_taken_as_resolved": "0.65 eV"}}, "failed": {"barrier for electrons": "an error in a change of 1.63 eV, against a bar of 0.50 and 1.60 for predicting no change"}}, "known_limit": "Against 12 measured cases on GaN and SiC, ten of this method's conduction edges were within about 0.8 eV, as often high as low. MgO's was about 3 eV too low, and that of an oxide of Al and Ti 1.5 eV too high. So a change in the barrier for electrons between insulators was no better than predicting none.", "caveats": ["By our own rule, a cell is partly crystallised if its cations' strongest Bragg peak is over half a perfect crystal's. Glassy ones have 0.15 to 0.4 of it, and some lie between.", "The hybrid's gaps of these glasses can miss those of real films by about 2 eV either way. Silica's is 9.9 eV against a measured 8.9 (Afanas'ev and Stesmans, 2000), and MgO's barriers on GaN are 2.3 eV for holes and 0.1 for electrons, against a measured 1.2 and 2.8 (Supardan and colleagues, 2019)."], "against_photoemission": "This very pair wasn't compared. In the check's SiO₂ on 4H-SiC, the insulator's conduction edge over the channel's valence edge is 0.13 eV above one group's measured value, and the barrier for holes is 0.88 eV above one group's measured value. Nitrogen moves the valence edge, and this design may miss by another amount.", "quench_ps": 13.8, "partly_crystallised": false, "strongest_bragg_peak_of_the_cations": 0.201, "barriers_ev": {"electrons": 1.353, "holes": 2.203}, "r2scan_gap_at_one_k_point_ev": 2.964, "largest_force_left_ev_angstrom": 0.054, "structure_from_learned_potential": {"lattice_angstrom": [[9.228, 5.328, 0.0], [-9.228, 5.328, 0.0], [0.0, 0.0, 47.936]], "sites_fractional": [["Si", 0.0002, 0.5002, 0.5712], ["Si", 0.1688, 0.8361, 0.5734], ["Si", 0.9979, 0.0023, 0.5717], ["Si", 0.169, 0.3322, 0.5708], ["Si", 0.3342, 0.6655, 0.5741], ["Si", 0.3291, 0.1692, 0.5725], ["Si", 0.5122, 0.505, 0.5714], ["Si", 0.6667, 0.8317, 0.5711], ["Si", 0.5002, 0.9988, 0.5718], ["Si", 0.6687, 0.3328, 0.5712], ["Si", 0.8394, 0.6716, 0.57], ["Si", 0.838, 0.1701, 0.5733], ["C", 0.1685, 0.667, 0.5595], ["C", 0.3357, 0.0045, 0.5593], ["C", 0.1649, 0.1651, 0.5576], ["C", 0.3397, 0.5022, 0.5602], ["C", 0.4997, 0.8315, 0.559], ["C", 0.5009, 0.333, 0.5595], ["C", 0.6716, 0.6704, 0.557], ["C", 0.8315, 0.0015, 0.5592], ["C", 0.6693, 0.1659, 0.5594], ["C", 0.8338, 0.5012, 0.558], ["C", 0.0047, 0.8385, 0.5588], ["C", 0.0023, 0.3342, 0.5584], ["Si", 0.1673, 0.6668, 0.5198], ["Si", 0.3336, 0.0009, 0.5197], ["Si", 0.1661, 0.1657, 0.5189], ["Si", 0.3346, 0.5012, 0.5198], ["Si", 0.4994, 0.8326, 0.5194], ["Si", 0.4999, 0.333, 0.5194], ["Si", 0.6672, 0.6673, 0.5184], ["Si", 0.8328, 0.0006, 0.5193], ["Si", 0.6672, 0.1661, 0.5195], ["Si", 0.8334, 0.5002, 0.5189], ["Si", 0.0015, 0.8347, 0.5193], ["Si", 0.0001, 0.3332, 0.5192], ["C", 0.1667, 0.5, 0.5061], ["C", 0.3333, 0.8333, 0.5061], ["C", 0.1667, 1.0, 0.5061], ["C", 0.3333, 0.3333, 0.5061], ["C", 0.5, 0.6667, 0.5061], ["C", 0.5, 0.1667, 0.5061], ["C", 0.6667, 0.5, 0.5061], ["C", 0.8333, 0.8333, 0.5061], ["C", 0.6667, 1.0, 0.5061], ["C", 0.8333, 0.3333, 0.5061], ["C", 0.0, 0.6667, 0.5061], ["C", 0.0, 0.1667, 0.5061], ["Si", 0.1667, 0.5, 0.4666], ["Si", 0.3333, 0.8333, 0.4666], ["Si", 0.1667, 1.0, 0.4666], ["Si", 0.3333, 0.3333, 0.4666], ["Si", 0.5, 0.6667, 0.4666], ["Si", 0.5, 0.1667, 0.4666], ["Si", 0.6667, 0.5, 0.4666], ["Si", 0.8333, 0.8333, 0.4666], ["Si", 0.6667, 1.0, 0.4666], ["Si", 0.8333, 0.3333, 0.4666], ["Si", 0.0, 0.6667, 0.4666], ["Si", 0.0, 0.1667, 0.4666], ["C", 0.1667, 0.6667, 0.4535], ["C", 0.3333, 0.0, 0.4535], ["C", 0.1667, 0.1667, 0.4535], ["C", 0.3333, 0.5, 0.4535], ["C", 0.5, 0.8333, 0.4535], ["C", 0.5, 0.3333, 0.4535], ["C", 0.6667, 0.6667, 0.4535], ["C", 0.8333, 0.0, 0.4535], ["C", 0.6667, 0.1667, 0.4535], ["C", 0.8333, 0.5, 0.4535], ["C", 0.0, 0.8333, 0.4535], ["C", 0.0, 0.3333, 0.4535], ["Si", 0.1667, 0.6667, 0.4141], ["Si", 0.3333, 0.0, 0.4141], ["Si", 0.1667, 0.1667, 0.4141], ["Si", 0.3333, 0.5, 0.4141], ["Si", 0.5, 0.8333, 0.4141], ["Si", 0.5, 0.3333, 0.4141], ["Si", 0.6667, 0.6667, 0.4141], ["Si", 0.8333, 0.0, 0.4141], ["Si", 0.6667, 0.1667, 0.4141], ["Si", 0.8333, 0.5, 0.4141], ["Si", 0.0, 0.8333, 0.4141], ["Si", 0.0, 0.3333, 0.4141], ["C", 1.0, 0.5, 0.4011], ["C", 0.1667, 0.8333, 0.4011], ["C", 0.0, 0.0, 0.4011], ["C", 0.1667, 0.3333, 0.4011], ["C", 0.3333, 0.6667, 0.4011], ["C", 0.3333, 0.1667, 0.4011], ["C", 0.5, 0.5, 0.4011], ["C", 0.6667, 0.8333, 0.4011], ["C", 0.5, 1.0, 0.4011], ["C", 0.6667, 0.3333, 0.4011], ["C", 0.8333, 0.6667, 0.4011], ["C", 0.8333, 0.1667, 0.4011], ["Si", 1.0, 0.5, 0.3616], ["Si", 0.1667, 0.8333, 0.3616], ["Si", 0.0, 0.0, 0.3616], ["Si", 0.1667, 0.3333, 0.3616], ["Si", 0.3333, 0.6667, 0.3616], ["Si", 0.3333, 0.1667, 0.3616], ["Si", 0.5, 0.5, 0.3616], ["Si", 0.6667, 0.8333, 0.3616], ["Si", 0.5, 1.0, 0.3616], ["Si", 0.6667, 0.3333, 0.3616], ["Si", 0.8333, 0.6667, 0.3616], ["Si", 0.8333, 0.1667, 0.3616], ["C", 0.1667, 0.6667, 0.3484], ["C", 0.3333, 0.0, 0.3484], ["C", 0.1667, 0.1667, 0.3484], ["C", 0.3333, 0.5, 0.3484], ["C", 0.5, 0.8333, 0.3484], ["C", 0.5, 0.3333, 0.3484], ["C", 0.6667, 0.6667, 0.3484], ["C", 0.8333, 0.0, 0.3484], ["C", 0.6667, 0.1667, 0.3484], ["C", 0.8333, 0.5, 0.3484], ["C", 0.0, 0.8333, 0.3484], ["C", 0.0, 0.3333, 0.3484], ["H", 0.1667, 0.6667, 0.3261], ["H", 0.3333, 0.0, 0.3261], ["H", 0.1667, 0.1667, 0.3261], ["H", 0.3333, 0.5, 0.3261], ["H", 0.5, 0.8333, 0.3261], ["H", 0.5, 0.3333, 0.3261], ["H", 0.6667, 0.6667, 0.3261], ["H", 0.8333, 0.0, 0.3261], ["H", 0.6667, 0.1667, 0.3261], ["H", 0.8333, 0.5, 0.3261], ["H", 0.0, 0.8333, 0.3261], ["H", 0.0, 0.3333, 0.3261], ["Si", 0.9967, 0.5017, 0.0026], ["Si", 0.1651, 0.8397, 0.9975], ["Si", 0.9935, 0.0029, 0.9979], ["Si", 0.1638, 0.3368, 0.0008], ["Si", 0.3338, 0.6682, 0.0013], ["Si", 0.3301, 0.1663, 0.9963], ["Si", 0.4974, 0.5011, 0.9992], ["Si", 0.6597, 0.83, 0.9999], ["Si", 0.5031, 0.0035, 0.9995], ["Si", 0.6651, 0.3359, 0.0007], ["Si", 0.8354, 0.6691, 0.0008], ["Si", 0.8318, 0.1714, 0.0017], ["C", 0.1653, 0.6693, 0.0119], ["C", 0.3334, 0.0027, 0.0119], ["C", 0.1642, 0.1685, 0.0116], ["C", 0.3324, 0.5006, 0.0134], ["C", 0.4983, 0.8338, 0.0139], ["C", 0.4969, 0.3342, 0.0115], ["C", 0.6657, 0.6665, 0.0125], ["C", 0.8262, 1.0, 0.0124], ["C", 0.6666, 0.1713, 0.0136], ["C", 0.8318, 0.5017, 0.0144], ["C", 0.9989, 0.8377, 0.0124], ["C", 0.9985, 0.3362, 0.0146], ["Si", 0.1668, 0.6679, 0.0524], ["Si", 0.333, 0.0007, 0.0515], ["Si", 0.1666, 0.1665, 0.0516], ["Si", 0.3335, 0.4998, 0.0528], ["Si", 0.4999, 0.8336, 0.0528], ["Si", 0.4987, 0.333, 0.0519], ["Si", 0.6665, 0.6667, 0.0524], ["Si", 0.8318, 0.9995, 0.0523], ["Si", 0.6663, 0.1673, 0.0528], ["Si", 0.833, 0.5001, 0.0534], ["Si", 0.0004, 0.8349, 0.052], ["Si", 0.9998, 0.3337, 0.0535], ["C", 0.1667, 0.5, 0.0655], ["C", 0.3333, 0.8333, 0.0655], ["C", 0.1667, 1.0, 0.0655], ["C", 0.3333, 0.3333, 0.0655], ["C", 0.5, 0.6667, 0.0655], ["C", 0.5, 0.1667, 0.0655], ["C", 0.6667, 0.5, 0.0655], ["C", 0.8333, 0.8333, 0.0655], ["C", 0.6667, 1.0, 0.0655], ["C", 0.8333, 0.3333, 0.0655], ["C", 0.0, 0.6667, 0.0655], ["C", 0.0, 0.1667, 0.0655], ["Si", 0.1667, 0.5, 0.1051], ["Si", 0.3333, 0.8333, 0.1051], ["Si", 0.1667, 1.0, 0.1051], ["Si", 0.3333, 0.3333, 0.1051], ["Si", 0.5, 0.6667, 0.1051], ["Si", 0.5, 0.1667, 0.1051], ["Si", 0.6667, 0.5, 0.1051], ["Si", 0.8333, 0.8333, 0.1051], ["Si", 0.6667, 1.0, 0.1051], ["Si", 0.8333, 0.3333, 0.1051], ["Si", 0.0, 0.6667, 0.1051], ["Si", 0.0, 0.1667, 0.1051], ["C", 0.1667, 0.6667, 0.1182], ["C", 0.3333, 0.0, 0.1182], ["C", 0.1667, 0.1667, 0.1182], ["C", 0.3333, 0.5, 0.1182], ["C", 0.5, 0.8333, 0.1182], ["C", 0.5, 0.3333, 0.1182], ["C", 0.6667, 0.6667, 0.1182], ["C", 0.8333, 0.0, 0.1182], ["C", 0.6667, 0.1667, 0.1182], ["C", 0.8333, 0.5, 0.1182], ["C", 0.0, 0.8333, 0.1182], ["C", 0.0, 0.3333, 0.1182], ["Si", 0.1667, 0.6667, 0.1576], ["Si", 0.3333, 0.0, 0.1576], ["Si", 0.1667, 0.1667, 0.1576], ["Si", 0.3333, 0.5, 0.1576], ["Si", 0.5, 0.8333, 0.1576], ["Si", 0.5, 0.3333, 0.1576], ["Si", 0.6667, 0.6667, 0.1576], ["Si", 0.8333, 0.0, 0.1576], ["Si", 0.6667, 0.1667, 0.1576], ["Si", 0.8333, 0.5, 0.1576], ["Si", 0.0, 0.8333, 0.1576], ["Si", 0.0, 0.3333, 0.1576], ["C", 1.0, 0.5, 0.1706], ["C", 0.1667, 0.8333, 0.1706], ["C", 0.0, 0.0, 0.1706], ["C", 0.1667, 0.3333, 0.1706], ["C", 0.3333, 0.6667, 0.1706], ["C", 0.3333, 0.1667, 0.1706], ["C", 0.5, 0.5, 0.1706], ["C", 0.6667, 0.8333, 0.1706], ["C", 0.5, 1.0, 0.1706], ["C", 0.6667, 0.3333, 0.1706], ["C", 0.8333, 0.6667, 0.1706], ["C", 0.8333, 0.1667, 0.1706], ["Si", 1.0, 0.5, 0.2101], ["Si", 0.1667, 0.8333, 0.2101], ["Si", 0.0, 0.0, 0.2101], ["Si", 0.1667, 0.3333, 0.2101], ["Si", 0.3333, 0.6667, 0.2101], ["Si", 0.3333, 0.1667, 0.2101], ["Si", 0.5, 0.5, 0.2101], ["Si", 0.6667, 0.8333, 0.2101], ["Si", 0.5, 1.0, 0.2101], ["Si", 0.6667, 0.3333, 0.2101], ["Si", 0.8333, 0.6667, 0.2101], ["Si", 0.8333, 0.1667, 0.2101], ["C", 0.1667, 0.6667, 0.2233], ["C", 0.3333, 0.0, 0.2233], ["C", 0.1667, 0.1667, 0.2233], ["C", 0.3333, 0.5, 0.2233], ["C", 0.5, 0.8333, 0.2233], ["C", 0.5, 0.3333, 0.2233], ["C", 0.6667, 0.6667, 0.2233], ["C", 0.8333, 0.0, 0.2233], ["C", 0.6667, 0.1667, 0.2233], ["C", 0.8333, 0.5, 0.2233], ["C", 0.0, 0.8333, 0.2233], ["C", 0.0, 0.3333, 0.2233], ["H", 0.1667, 0.6667, 0.2456], ["H", 0.3333, 0.0, 0.2456], ["H", 0.1667, 0.1667, 0.2456], ["H", 0.3333, 0.5, 0.2456], ["H", 0.5, 0.8333, 0.2456], ["H", 0.5, 0.3333, 0.2456], ["H", 0.6667, 0.6667, 0.2456], ["H", 0.8333, 0.0, 0.2456], ["H", 0.6667, 0.1667, 0.2456], ["H", 0.8333, 0.5, 0.2456], ["H", 0.0, 0.8333, 0.2456], ["H", 0.0, 0.3333, 0.2456], ["N", 0.1835, 0.8429, 0.6082], ["Si", 0.4674, 0.6557, 0.6948], ["N", 0.457, 0.6604, 0.9164], ["O", 0.3622, 0.242, 0.8358], ["O", 0.3563, 0.4448, 0.6382], ["O", 0.0843, 0.9472, 0.69], ["N", 0.4482, 0.0396, 0.8526], ["O", 0.6841, 0.3265, 0.6055], ["O", 0.1528, 0.5101, 0.6524], ["O", 0.1123, 0.3557, 0.853], ["O", 0.3567, 0.8846, 0.6526], ["O", 0.9959, 0.3347, 0.9201], ["O", 0.8281, 0.0009, 0.6525], ["Ca", 0.7897, 0.5348, 0.8765], ["Si", 0.4905, 0.2176, 0.8474], ["Si", 0.4356, 0.9692, 0.8859], ["O", 0.354, 0.1164, 0.774], ["Si", 0.8884, 0.3427, 0.7756], ["Ca", 0.8742, 0.2174, 0.8434], ["O", 0.8128, 0.3828, 0.6514], ["O", 0.1434, 0.359, 0.9669], ["Si", 0.9961, 0.3397, 0.9525], ["O", 0.8988, 0.9611, 0.9073], ["O", 0.4872, 0.9741, 0.6061], ["Ca", 0.2385, 0.4877, 0.7528], ["Si", 0.394, 0.869, 0.8382], ["Ca", 0.5793, 0.4045, 0.6511], ["O", 0.3283, 0.1685, 0.9627], ["O", 0.838, 0.6873, 0.6041], ["O", 0.8142, 0.4967, 0.9197], ["O", 0.0575, 0.4531, 0.7808], ["Ca", 0.1601, 0.5429, 0.8242], ["Ca", 0.8167, 0.8558, 0.6882], ["Si", 0.8955, 0.2168, 0.7167], ["O", 0.8732, 0.4507, 0.8381], ["Ca", 0.7871, 0.6435, 0.7663], ["O", 0.6428, 0.3744, 0.7108], ["O", 0.3849, 0.6048, 0.7955], ["Si", 0.5052, 0.7761, 0.7896], ["O", 0.1697, 0.319, 0.6041], ["Ca", 0.3512, 0.8606, 0.9406], ["O", 0.4356, 0.6721, 0.6618], ["Si", 0.8351, 0.3438, 0.6205], ["O", 0.9735, 0.0056, 0.9651], ["Ca", 0.177, 0.8738, 0.7829], ["O", 0.5965, 0.8194, 0.7], ["O", 0.3328, 0.0022, 0.9061], ["Si", 0.5199, 0.7942, 0.8915], ["Ca", 0.1549, 0.1669, 0.86], ["O", 0.8545, 0.2, 0.9671], ["Si", 0.0715, 0.8928, 0.7222], ["O", 0.6675, 0.801, 0.7839], ["Ca", 0.4054, 0.8684, 0.7219], ["Si", 0.8375, 0.8904, 0.8776], ["O", 0.5579, 0.4826, 0.7538], ["Si", 0.6819, 0.2465, 0.7204], ["O", 0.8828, 0.0633, 0.7211], ["O", 0.3617, 0.2664, 0.7246], ["O", 0.0593, 0.3359, 0.7083], ["O", 0.9705, 0.4801, 0.9656], ["Ca", 0.2018, 0.9803, 0.6474], ["Si", 0.4866, 0.6593, 0.9503], ["O", 0.1701, 0.827, 0.7326], ["O", 0.2415, 0.291, 0.7706], ["Si", 0.3067, 0.5675, 0.6393], ["Ca", 0.5925, 0.9154, 0.6479], ["O", 0.2443, 0.2361, 0.9027], ["Ca", 0.1658, 0.201, 0.6919], ["O", 0.4907, 0.5191, 0.9645], ["O", 0.1631, 0.8407, 0.9641], ["O", 0.8025, 0.4343, 0.7836], ["O", 0.876, 0.7689, 0.8672], ["O", 0.0917, 0.1835, 0.6459], ["Ca", 0.5602, 0.0938, 0.7809], ["O", 0.702, 0.6646, 0.6513], ["O", 0.98, 0.0116, 0.6058], ["Si", 0.3273, 0.8371, 0.62], ["O", 0.7673, 0.212, 0.695], ["Ca", 0.9995, 0.4799, 0.6812], ["N", 0.3391, 0.6819, 0.6106], ["O", 0.5257, 0.881, 0.8178], ["N", 0.3796, 0.7861, 0.8701], ["O", 0.8965, 0.0149, 0.8524], ["Si", 0.8225, 0.4998, 0.9519], ["Ca", 0.7985, 0.7957, 0.8236], ["Si", 0.7506, 0.4316, 0.8162], ["O", 0.9731, 0.4791, 0.6048], ["O", 0.5429, 0.1091, 0.7323], ["O", 0.6841, 0.3575, 0.9663], ["O", 0.8992, 0.7948, 0.7293], ["Ca", 0.8915, 0.98, 0.7638], ["O", 0.5297, 0.0068, 0.9667], ["Ca", 0.4486, 0.2589, 0.9197], ["O", 0.2466, 0.792, 0.8202], ["Si", 0.6964, 0.6799, 0.6185], ["O", 0.8415, 0.6451, 0.9668], ["O", 0.3329, 0.2242, 0.6569], ["Si", 0.9349, 0.1016, 0.6284], ["Si", 0.2571, 0.273, 0.6296], ["O", 0.8207, 0.1957, 0.7942], ["O", 0.4487, 0.8496, 0.7667], ["O", 0.6561, 0.8006, 0.8739], ["Ca", 0.7608, 0.0097, 0.936], ["O", 0.351, 0.6685, 0.9667], ["N", 0.8496, 0.187, 0.6108], ["Si", 0.5215, 0.4172, 0.7232], ["O", 0.6939, 0.5467, 0.8164], ["O", 0.5728, 0.3134, 0.8745], ["Ca", 0.2129, 0.426, 0.8986], ["O", 0.6071, 0.2674, 0.8198], ["Si", 0.2774, 0.1807, 0.7545], ["Ca", 0.44, 0.4136, 0.8003], ["O", 0.5119, 0.524, 0.6994], ["O", 0.3337, 0.6229, 0.7148], ["O", 0.6688, 0.8104, 0.6061], ["N", 0.5689, 0.9641, 0.9047], ["O", 0.3148, 0.1873, 0.6067], ["O", 0.6348, 0.8023, 0.9649], ["N", 0.8343, 0.2967, 0.7416], ["Ca", 0.1223, 0.0195, 0.9317], ["O", 0.9565, 0.8412, 0.7896], ["O", 0.5613, 0.5265, 0.605], ["O", 0.1258, 0.0466, 0.7414]]}, "structure_after_r2scan": {"lattice_angstrom": [[9.228, 5.328, 0.0], [-9.228, 5.328, 0.0], [0.0, 0.0, 47.936]], "sites_fractional": [["Si", 0.9986, 0.4972, 0.5714], ["Si", 0.1687, 0.8338, 0.5734], ["Si", 0.9976, 0.0003, 0.5716], ["Si", 0.1679, 0.3299, 0.571], ["Si", 0.3339, 0.6628, 0.5742], ["Si", 0.329, 0.1679, 0.5724], ["Si", 0.5106, 0.5023, 0.5712], ["Si", 0.6662, 0.8294, 0.5708], ["Si", 0.4996, 0.9968, 0.5717], ["Si", 0.6679, 0.3308, 0.5711], ["Si", 0.8387, 0.6691, 0.5699], ["Si", 0.8371, 0.1673, 0.573], ["C", 0.1676, 0.6644, 0.5598], ["C", 0.3352, 0.0029, 0.5594], ["C", 0.1644, 0.1635, 0.5577], ["C", 0.3384, 0.4997, 0.5602], ["C", 0.4992, 0.8296, 0.5591], ["C", 0.5006, 0.3313, 0.5593], ["C", 0.6707, 0.668, 0.557], ["C", 0.831, 0.9991, 0.559], ["C", 0.6683, 0.164, 0.5593], ["C", 0.8333, 0.4994, 0.558], ["C", 0.0041, 0.8364, 0.5589], ["C", 0.0019, 0.3324, 0.5585], ["Si", 0.167, 0.6661, 0.5199], ["Si", 0.3335, 0.0008, 0.5198], ["Si", 0.166, 0.1654, 0.5189], ["Si", 0.3344, 0.5007, 0.5198], ["Si", 0.4994, 0.8321, 0.5195], ["Si", 0.4999, 0.3326, 0.5194], ["Si", 0.6671, 0.6669, 0.5184], ["Si", 0.8327, 0.0002, 0.5193], ["Si", 0.667, 0.1657, 0.5195], ["Si", 0.8333, 0.5, 0.5189], ["Si", 0.0015, 0.8344, 0.5194], ["Si", 0.0001, 0.3329, 0.5193], ["C", 0.1667, 0.5, 0.5061], ["C", 0.3333, 0.8333, 0.5061], ["C", 0.1667, 1.0, 0.5061], ["C", 0.3333, 0.3333, 0.5061], ["C", 0.5, 0.6667, 0.5061], ["C", 0.5, 0.1667, 0.5061], ["C", 0.6667, 0.5, 0.5061], ["C", 0.8333, 0.8333, 0.5061], ["C", 0.6667, 1.0, 0.5061], ["C", 0.8333, 0.3333, 0.5061], ["C", 0.0, 0.6667, 0.5061], ["C", 0.0, 0.1667, 0.5061], ["Si", 0.1667, 0.5, 0.4666], ["Si", 0.3333, 0.8333, 0.4666], ["Si", 0.1667, 1.0, 0.4666], ["Si", 0.3333, 0.3333, 0.4666], ["Si", 0.5, 0.6667, 0.4666], ["Si", 0.5, 0.1667, 0.4666], ["Si", 0.6667, 0.5, 0.4666], ["Si", 0.8333, 0.8333, 0.4666], ["Si", 0.6667, 1.0, 0.4666], ["Si", 0.8333, 0.3333, 0.4666], ["Si", 0.0, 0.6667, 0.4666], ["Si", 0.0, 0.1667, 0.4666], ["C", 0.1667, 0.6667, 0.4535], ["C", 0.3333, 0.0, 0.4535], ["C", 0.1667, 0.1667, 0.4535], ["C", 0.3333, 0.5, 0.4535], ["C", 0.5, 0.8333, 0.4535], ["C", 0.5, 0.3333, 0.4535], ["C", 0.6667, 0.6667, 0.4535], ["C", 0.8333, 0.0, 0.4535], ["C", 0.6667, 0.1667, 0.4535], ["C", 0.8333, 0.5, 0.4535], ["C", 0.0, 0.8333, 0.4535], ["C", 0.0, 0.3333, 0.4535], ["Si", 0.1667, 0.6667, 0.4141], ["Si", 0.3333, 0.0, 0.4141], ["Si", 0.1667, 0.1667, 0.4141], ["Si", 0.3333, 0.5, 0.4141], ["Si", 0.5, 0.8333, 0.4141], ["Si", 0.5, 0.3333, 0.4141], ["Si", 0.6667, 0.6667, 0.4141], ["Si", 0.8333, 0.0, 0.4141], ["Si", 0.6667, 0.1667, 0.4141], ["Si", 0.8333, 0.5, 0.4141], ["Si", 0.0, 0.8333, 0.4141], ["Si", 0.0, 0.3333, 0.4141], ["C", 1.0, 0.5, 0.4011], ["C", 0.1667, 0.8333, 0.4011], ["C", 0.0, 0.0, 0.4011], ["C", 0.1667, 0.3333, 0.4011], ["C", 0.3333, 0.6667, 0.4011], ["C", 0.3333, 0.1667, 0.4011], ["C", 0.5, 0.5, 0.4011], ["C", 0.6667, 0.8333, 0.4011], ["C", 0.5, 1.0, 0.4011], ["C", 0.6667, 0.3333, 0.4011], ["C", 0.8333, 0.6667, 0.4011], ["C", 0.8333, 0.1667, 0.4011], ["Si", 1.0, 0.5, 0.3616], ["Si", 0.1667, 0.8333, 0.3616], ["Si", 0.0, 0.0, 0.3616], ["Si", 0.1667, 0.3333, 0.3616], ["Si", 0.3333, 0.6667, 0.3616], ["Si", 0.3333, 0.1667, 0.3616], ["Si", 0.5, 0.5, 0.3616], ["Si", 0.6667, 0.8333, 0.3616], ["Si", 0.5, 1.0, 0.3616], ["Si", 0.6667, 0.3333, 0.3616], ["Si", 0.8333, 0.6667, 0.3616], ["Si", 0.8333, 0.1667, 0.3616], ["C", 0.1667, 0.6667, 0.3484], ["C", 0.3333, 0.0, 0.3484], ["C", 0.1667, 0.1667, 0.3484], ["C", 0.3333, 0.5, 0.3484], ["C", 0.5, 0.8333, 0.3484], ["C", 0.5, 0.3333, 0.3484], ["C", 0.6667, 0.6667, 0.3484], ["C", 0.8333, 0.0, 0.3484], ["C", 0.6667, 0.1667, 0.3484], ["C", 0.8333, 0.5, 0.3484], ["C", 0.0, 0.8333, 0.3484], ["C", 0.0, 0.3333, 0.3484], ["H", 0.1667, 0.6667, 0.3261], ["H", 0.3333, 0.0, 0.3261], ["H", 0.1667, 0.1667, 0.3261], ["H", 0.3333, 0.5, 0.3261], ["H", 0.5, 0.8333, 0.3261], ["H", 0.5, 0.3333, 0.3261], ["H", 0.6667, 0.6667, 0.3261], ["H", 0.8333, 0.0, 0.3261], ["H", 0.6667, 0.1667, 0.3261], ["H", 0.8333, 0.5, 0.3261], ["H", 0.0, 0.8333, 0.3261], ["H", 0.0, 0.3333, 0.3261], ["Si", 0.9965, 0.4997, 0.0026], ["Si", 0.1664, 0.8381, 0.9974], ["Si", 0.9944, 0.0012, 0.998], ["Si", 0.164, 0.3356, 0.0008], ["Si", 0.3341, 0.6665, 0.0014], ["Si", 0.3312, 0.1653, 0.9967], ["Si", 0.4978, 0.4994, 1.0], ["Si", 0.66, 0.8287, 0.0001], ["Si", 0.5016, 0.002, 0.9994], ["Si", 0.6642, 0.3338, 0.0008], ["Si", 0.835, 0.667, 0.0006], ["Si", 0.8314, 0.1692, 0.0014], ["C", 0.1653, 0.6675, 0.0117], ["C", 0.3329, 0.0012, 0.0122], ["C", 0.1645, 0.1675, 0.0115], ["C", 0.3321, 0.4992, 0.0136], ["C", 0.4983, 0.8329, 0.0138], ["C", 0.4971, 0.3329, 0.0119], ["C", 0.6665, 0.6656, 0.0128], ["C", 0.8271, 0.9988, 0.0122], ["C", 0.6664, 0.1695, 0.0134], ["C", 0.8318, 0.5, 0.0143], ["C", 0.9992, 0.8358, 0.0121], ["C", 0.998, 0.3344, 0.0144], ["Si", 0.1667, 0.6675, 0.0522], ["Si", 0.3329, 0.0003, 0.0515], ["Si", 0.1666, 0.1663, 0.0516], ["Si", 0.3333, 0.4994, 0.0528], ["Si", 0.4998, 0.8335, 0.0527], ["Si", 0.4988, 0.3326, 0.052], ["Si", 0.6668, 0.6665, 0.0524], ["Si", 0.8317, 0.9992, 0.0522], ["Si", 0.6662, 0.1669, 0.0526], ["Si", 0.833, 0.4998, 0.0532], ["Si", 0.0005, 0.8345, 0.0518], ["Si", 0.9995, 0.3334, 0.0533], ["C", 0.1667, 0.5, 0.0655], ["C", 0.3333, 0.8333, 0.0655], ["C", 0.1667, 1.0, 0.0655], ["C", 0.3333, 0.3333, 0.0655], ["C", 0.5, 0.6667, 0.0655], ["C", 0.5, 0.1667, 0.0655], ["C", 0.6667, 0.5, 0.0655], ["C", 0.8333, 0.8333, 0.0655], ["C", 0.6667, 1.0, 0.0655], ["C", 0.8333, 0.3333, 0.0655], ["C", 0.0, 0.6667, 0.0655], ["C", 0.0, 0.1667, 0.0655], ["Si", 0.1667, 0.5, 0.1051], ["Si", 0.3333, 0.8333, 0.1051], ["Si", 0.1667, 1.0, 0.1051], ["Si", 0.3333, 0.3333, 0.1051], ["Si", 0.5, 0.6667, 0.1051], ["Si", 0.5, 0.1667, 0.1051], ["Si", 0.6667, 0.5, 0.1051], ["Si", 0.8333, 0.8333, 0.1051], ["Si", 0.6667, 1.0, 0.1051], ["Si", 0.8333, 0.3333, 0.1051], ["Si", 0.0, 0.6667, 0.1051], ["Si", 0.0, 0.1667, 0.1051], ["C", 0.1667, 0.6667, 0.1182], ["C", 0.3333, 0.0, 0.1182], ["C", 0.1667, 0.1667, 0.1182], ["C", 0.3333, 0.5, 0.1182], ["C", 0.5, 0.8333, 0.1182], ["C", 0.5, 0.3333, 0.1182], ["C", 0.6667, 0.6667, 0.1182], ["C", 0.8333, 0.0, 0.1182], ["C", 0.6667, 0.1667, 0.1182], ["C", 0.8333, 0.5, 0.1182], ["C", 0.0, 0.8333, 0.1182], ["C", 0.0, 0.3333, 0.1182], ["Si", 0.1667, 0.6667, 0.1576], ["Si", 0.3333, 0.0, 0.1576], ["Si", 0.1667, 0.1667, 0.1576], ["Si", 0.3333, 0.5, 0.1576], ["Si", 0.5, 0.8333, 0.1576], ["Si", 0.5, 0.3333, 0.1576], ["Si", 0.6667, 0.6667, 0.1576], ["Si", 0.8333, 0.0, 0.1576], ["Si", 0.6667, 0.1667, 0.1576], ["Si", 0.8333, 0.5, 0.1576], ["Si", 0.0, 0.8333, 0.1576], ["Si", 0.0, 0.3333, 0.1576], ["C", 1.0, 0.5, 0.1706], ["C", 0.1667, 0.8333, 0.1706], ["C", 0.0, 0.0, 0.1706], ["C", 0.1667, 0.3333, 0.1706], ["C", 0.3333, 0.6667, 0.1706], ["C", 0.3333, 0.1667, 0.1706], ["C", 0.5, 0.5, 0.1706], ["C", 0.6667, 0.8333, 0.1706], ["C", 0.5, 1.0, 0.1706], ["C", 0.6667, 0.3333, 0.1706], ["C", 0.8333, 0.6667, 0.1706], ["C", 0.8333, 0.1667, 0.1706], ["Si", 1.0, 0.5, 0.2101], ["Si", 0.1667, 0.8333, 0.2101], ["Si", 0.0, 0.0, 0.2101], ["Si", 0.1667, 0.3333, 0.2101], ["Si", 0.3333, 0.6667, 0.2101], ["Si", 0.3333, 0.1667, 0.2101], ["Si", 0.5, 0.5, 0.2101], ["Si", 0.6667, 0.8333, 0.2101], ["Si", 0.5, 1.0, 0.2101], ["Si", 0.6667, 0.3333, 0.2101], ["Si", 0.8333, 0.6667, 0.2101], ["Si", 0.8333, 0.1667, 0.2101], ["C", 0.1667, 0.6667, 0.2233], ["C", 0.3333, 0.0, 0.2233], ["C", 0.1667, 0.1667, 0.2233], ["C", 0.3333, 0.5, 0.2233], ["C", 0.5, 0.8333, 0.2233], ["C", 0.5, 0.3333, 0.2233], ["C", 0.6667, 0.6667, 0.2233], ["C", 0.8333, 0.0, 0.2233], ["C", 0.6667, 0.1667, 0.2233], ["C", 0.8333, 0.5, 0.2233], ["C", 0.0, 0.8333, 0.2233], ["C", 0.0, 0.3333, 0.2233], ["H", 0.1667, 0.6667, 0.2456], ["H", 0.3333, 0.0, 0.2456], ["H", 0.1667, 0.1667, 0.2456], ["H", 0.3333, 0.5, 0.2456], ["H", 0.5, 0.8333, 0.2456], ["H", 0.5, 0.3333, 0.2456], ["H", 0.6667, 0.6667, 0.2456], ["H", 0.8333, 0.0, 0.2456], ["H", 0.6667, 0.1667, 0.2456], ["H", 0.8333, 0.5, 0.2456], ["H", 0.0, 0.8333, 0.2456], ["H", 0.0, 0.3333, 0.2456], ["N", 0.1847, 0.8389, 0.6082], ["Si", 0.4766, 0.6358, 0.6954], ["N", 0.4597, 0.6504, 0.9173], ["O", 0.3619, 0.219, 0.8365], ["O", 0.3524, 0.438, 0.6389], ["O", 0.0878, 0.9302, 0.6897], ["N", 0.4643, 0.0261, 0.8518], ["O", 0.6815, 0.323, 0.6055], ["O", 0.1543, 0.511, 0.6535], ["O", 0.1199, 0.3409, 0.8546], ["O", 0.3593, 0.8789, 0.6526], ["O", 0.0009, 0.3292, 0.92], ["O", 0.8255, 0.9908, 0.6522], ["Ca", 0.7962, 0.5192, 0.876], ["Si", 0.4954, 0.2001, 0.847], ["Si", 0.4556, 0.9615, 0.8856], ["O", 0.3615, 0.0912, 0.7734], ["Si", 0.8941, 0.3235, 0.7773], ["Ca", 0.8798, 0.2012, 0.8454], ["O", 0.8073, 0.37, 0.6516], ["O", 0.1437, 0.3577, 0.9669], ["Si", 0.9961, 0.3361, 0.9524], ["O", 0.9199, 0.9521, 0.9062], ["O", 0.4864, 0.9705, 0.606], ["Ca", 0.244, 0.4629, 0.7531], ["Si", 0.4065, 0.8525, 0.8385], ["Ca", 0.5692, 0.3943, 0.6487], ["O", 0.3323, 0.1674, 0.9631], ["O", 0.8358, 0.6824, 0.604], ["O", 0.8123, 0.4884, 0.9199], ["O", 0.0644, 0.4321, 0.7815], ["Ca", 0.1702, 0.5238, 0.8246], ["Ca", 0.8233, 0.8444, 0.6872], ["Si", 0.9067, 0.2035, 0.7181], ["O", 0.8741, 0.4298, 0.8385], ["Ca", 0.7884, 0.6228, 0.7661], ["O", 0.6524, 0.3561, 0.7133], ["O", 0.3922, 0.5829, 0.7959], ["Si", 0.5118, 0.7538, 0.7897], ["O", 0.167, 0.3153, 0.6043], ["Ca", 0.3548, 0.852, 0.9402], ["O", 0.438, 0.6639, 0.6633], ["Si", 0.8311, 0.3362, 0.6205], ["O", 0.9763, 0.0032, 0.9648], ["Ca", 0.1834, 0.8488, 0.7825], ["O", 0.6068, 0.7962, 0.7021], ["O", 0.3532, 0.9977, 0.9053], ["Si", 0.5328, 0.7833, 0.8925], ["Ca", 0.1602, 0.1509, 0.8619], ["O", 0.8548, 0.1952, 0.9667], ["Si", 0.0759, 0.8714, 0.7216], ["O", 0.6738, 0.7794, 0.7831], ["Ca", 0.4075, 0.8426, 0.7221], ["Si", 0.8494, 0.8742, 0.8773], ["O", 0.5576, 0.4628, 0.754], ["Si", 0.6887, 0.2256, 0.7214], ["O", 0.9011, 0.0517, 0.7198], ["O", 0.3679, 0.2434, 0.7244], ["O", 0.0694, 0.3281, 0.7107], ["O", 0.9683, 0.4753, 0.9653], ["Ca", 0.2036, 0.9732, 0.6474], ["Si", 0.4892, 0.6546, 0.9511], ["O", 0.1726, 0.8026, 0.7316], ["O", 0.2481, 0.2661, 0.7707], ["Si", 0.3075, 0.5644, 0.6403], ["Ca", 0.5919, 0.9022, 0.6461], ["O", 0.2574, 0.2276, 0.9039], ["Ca", 0.1658, 0.1856, 0.6928], ["O", 0.4928, 0.516, 0.9654], ["O", 0.1682, 0.8398, 0.9638], ["O", 0.8124, 0.4208, 0.7839], ["O", 0.8886, 0.7543, 0.8663], ["O", 0.0867, 0.1798, 0.6464], ["Ca", 0.5681, 0.0718, 0.7807], ["O", 0.699, 0.6582, 0.651], ["O", 0.9803, 0.0093, 0.6057], ["Si", 0.3277, 0.8326, 0.6201], ["O", 0.7834, 0.2046, 0.6959], ["Ca", 0.9903, 0.4575, 0.6817], ["N", 0.3414, 0.6782, 0.6113], ["O", 0.5358, 0.8578, 0.8181], ["N", 0.395, 0.7761, 0.8708], ["O", 0.9019, 0.9971, 0.852], ["Si", 0.8203, 0.4954, 0.9521], ["Ca", 0.8102, 0.7821, 0.8229], ["Si", 0.7548, 0.415, 0.8162], ["O", 0.9686, 0.4727, 0.605], ["O", 0.5486, 0.0833, 0.7314], ["O", 0.6814, 0.3542, 0.9663], ["O", 0.9032, 0.7749, 0.7287], ["Ca", 0.8964, 0.9534, 0.7621], ["O", 0.5225, 0.0049, 0.9666], ["Ca", 0.4617, 0.2468, 0.9206], ["O", 0.2586, 0.7743, 0.8205], ["Si", 0.6945, 0.6748, 0.6183], ["O", 0.8401, 0.6417, 0.9665], ["O", 0.3259, 0.2149, 0.6568], ["Si", 0.9316, 0.0956, 0.6284], ["Si", 0.2512, 0.267, 0.6297], ["O", 0.8251, 0.1821, 0.7973], ["O", 0.453, 0.8275, 0.7673], ["O", 0.6679, 0.7805, 0.8762], ["Ca", 0.7852, 0.0018, 0.936], ["O", 0.3531, 0.665, 0.9669], ["N", 0.8462, 0.1806, 0.6107], ["Si", 0.5262, 0.3961, 0.7234], ["O", 0.7014, 0.5328, 0.8164], ["O", 0.58, 0.2984, 0.8737], ["Ca", 0.2239, 0.4154, 0.9002], ["O", 0.6055, 0.2547, 0.8183], ["Si", 0.2843, 0.1567, 0.7544], ["Ca", 0.4449, 0.3897, 0.8007], ["O", 0.5178, 0.4999, 0.6985], ["O", 0.3448, 0.5998, 0.7161], ["O", 0.6679, 0.8061, 0.6059], ["N", 0.5882, 0.9562, 0.9047], ["O", 0.3156, 0.1873, 0.6066], ["O", 0.6364, 0.8007, 0.965], ["N", 0.8345, 0.2661, 0.744], ["Ca", 0.1344, 0.0159, 0.9334], ["O", 0.9638, 0.82, 0.7886], ["O", 0.558, 0.5224, 0.6049], ["O", 0.1324, 0.0232, 0.7413]]}, "definitions": "The barrier for holes is the channel's valence edge less the insulator's, and that for electrons is the insulator's conduction edge less the channel's. By our own rule, the glass's valence edge passes over one filled level for every 20 anions, which in oxides usually puts it 0.2 to 0.7 eV under the highest, and with nitrogen can put it further. Its conduction edge passes over up to as many empty levels that are spread over fewer than ten atoms.", "run_times": ["r²SCAN and HSE06 on the channel's crystal (8 atoms): 8 s on 16 vCPUs (Intel Xeon).", "melt, quench and vibrations of the glass with PET-MAD, 6 runs (117 atoms): 1,883 to 2,246 s each on 4 vCPUs (AMD EPYC).", "r²SCAN relaxation of the glass in the DFT code, 6 runs (117 atoms): 267 to 986 s each on 16 vCPUs (Intel Xeon).", "levels of the glass in the DFT code, once with HSE06 and twice with dielectric-dependent PBE0, 6 runs (117 atoms): 389 to 621 s each on 16 vCPUs (Intel Xeon).", "melt and quench of the insulator on the channel with PET-MAD, 10 runs (291 atoms): 505 to 1,709 s each on 16 vCPUs (AMD EPYC, Intel Xeon).", "r²SCAN relaxation of the stack in the DFT code, 10 runs (387 atoms): 194 to 575 s each on 16 vCPUs (Intel Xeon)."]}